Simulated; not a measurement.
{"molecule": "MoCl4(PMe3)", "what": "How tetrachloro(trimethylphosphine)molybdenum ionises, takes up an electron and breaks into ions, in the gas", "formula": "C3H9Cl4MoP", "ligands": {"PMe3": "trimethylphosphine"}, "about": "Each species is calculated as one molecule in vacuum, in its lowest form found. Molecules are chosen to fill series, and some have never been made.", "series": ["The ions of MCl4(PMe3), in the gas", "The ions of MoClₙ(PMe3), in the gas", "The ions of MoCl4(PMe3)ₙ, in the gas", "Ions by the loss of Cl from MCl4(PMe3), in the gas", "Ions by the loss of Cl from MoClₙ(PMe3), in the gas", "Ions by the loss of Cl from MoCl4(PMe3)ₙ, in the gas", "Ions by the loss of PMe3 from MCl4(PMe3), in the gas", "Ions by the loss of PMe3 from MoClₙ(PMe3), in the gas"], "method": {"program": "PySCF 2.15.1, with density fitting. Our own code converges most of its orbitals, by direct minimisation, moves the atoms, and does some of its sums in a faster order.", "structures": "Relaxed in ωB97X-D3(BJ) and def2-TZVP (def2-SVP on C and H past 12 atoms), with core potentials beyond Kr, and with diffuse s and p functions for an anion. Differences of its forces gave the harmonic vibrations. Hirshfeld's charges and spins rest on spherical, spin-restricted Hartree–Fock atoms in their ground configurations, with fractional fillings.", "search": "A neutral's shapes, conformers and spins were searched with the learned potential OrbMol-v2, and then with DFT. Each ion was relaxed in its likely spins, first in def2-SVP, from the neutral's structure, from forms that the potential proposed and, with up to 8 atoms, from stretched and bent ones. It's the lowest form that any start reached, even if its bonds changed. Other isomers weren't searched for, and may lie lower.", "energies": "Differences of single points on those structures, with all electrons and scalar relativity (X2C), in x2c-TZVPPall with diffuse s, p and d functions (on H, x2c-TZVPall with a diffuse s). Each electronic state is the lowest found in ωB97X-D3(BJ), and the other methods start from it. Open shells are unrestricted, and so is a singlet where that was found to lower it. The main method is ωB97M-V, whose VV10 term is added after convergence, and B2GP-PLYP is a double hybrid. Each species has the spin that is lowest in ωB97M-V, unless all three other functionals put another lower. PBE0, and r²SCAN more so, tend to spread a hole or an extra electron too widely, which makes such ions too stable. An anion counts only if it holds its electron, in ωB97M-V and at its own structure, since the energy of one that doesn't depends on the basis.", "shared_terms": "Every method's value includes the same spin–orbit shift, from two-component X2C with Boettger's screening, in a split-valence basis, with 30% exact and 70% non-collinear Slater exchange, whose spin part is scaled where a transition metal's spin would otherwise change. In tests that scaling itself lowered a state by up to 0.14 eV (2% of an ionisation energy), and which states had it isn't recorded. The shift can also miss much of a degenerate level's lowering, which matters most in small radicals of heavy metals. Adiabatic values and thresholds are for 0 K, with the same unscaled zero-point energies. Vertical ones have none. An affinity is positive where the anion lies below the neutral.", "neutrals_whose_search_was_refined_in_PBE0-D3(BJ)_in_dft": ["MoCl4(PMe3)", "MoCl4", "PMe3"]}, "checks_against_measurements": ["On 24 measured vertical ionisation energies of transition metals' compounds (d⁰ and d¹⁰ halides and oxides, metallocenes and two carbonyls), ωB97M-V is off by a mean of 0.22 eV (2.3%), which passes the limit of 5% that was set beforehand, as do its trends. It had no case like this one, so this counts as unchecked.", "On 23 measured adiabatic ionisation energies of transition metals' compounds (small oxides, carbonyls, Cp compounds and three monofluorides), ωB97M-V is off by a mean of 0.22 eV (2.9%), which passes the limit of 5% that was set beforehand, as do its trends. It had no case like this one, so this counts as unchecked.", "On 36 measured adiabatic electron affinities of transition metals' compounds (mostly oxides and carbonyls, with only two halides), ωB97M-V is off by a mean of 0.20 eV (9.8%), which passes the limit of 12% that was set beforehand, as do its trends. It had no case like this one, so this counts as unchecked.", "On 14 measured vertical detachment energies (two thirds of them of metal halides' closed-shell anions), ωB97M-V is off by a mean of 0.13 eV (2.7%), but that is too few to judge. It gave no value for 1 more. Its mean signed error is -2.0%, and its largest is 0.22 eV. Its differences between related molecules are 17% off, and 5 of the 5 that are clearly not zero have the right sign. The other methods' mean errors are PBE0-D3(BJ) 11.1% on 14, r²SCAN-D4 15.0% on 14, B2GP-PLYP-D3(BJ) 5.4% on 14, CCSD(T) 1.2% on 14.", "On 16 measured thresholds of dissociative ionisation (of halomethanes, three hydrides and three carbonyls), ωB97M-V is off by a mean of 0.25 eV (2.1%), which passes the limit of 3% that was set beforehand, as do its trends. It had no case like this one, so this counts as unchecked.", "Vertical affinities and the other thresholds have no check of their own."], "check_of_the_search": "120 of these molecules, of up to 25 atoms, were drawn at random and calculated again from other starts, with twice the search. Of 63 main-group ones, 59 kept their ionisation energies and adiabatic affinity within 0.05 eV (about 0.5% of an ionisation energy), and in 1 a value changed by over 0.2 eV or only one search found the ion. Of 57 with a transition metal, 54 kept their ionisation energies and adiabatic affinity within 0.05 eV (about 0.5% of an ionisation energy), and in none a value changed by over 0.2 eV or only one search found the ion.", "check_in_a_second_code": "Psi4 1.11 repeated ωB97M-V's single points for 56 small molecules drawn at random, from its own first guess and with no search for the electronic state. Of 99 adiabatic ionisation energies and affinities, 88 agree within 0.02 eV (about 0.2% of an ionisation energy, or 1% of an affinity), and 9 differ by over 0.1 eV. In 8 of those Psi4's total energies are the higher, as they would be if it stopped in a higher state. The median difference is 0.3 meV. ", "doubts": ["Some of these results are doubtful; see the notes after them."], "ionisation": {"vertical_ionisation_energy": {"eV": {"ωB97M-V": 8.35, "PBE0-D3(BJ)": 8.11, "r²SCAN-D4": 7.83, "B2GP-PLYP-D3(BJ)": 7.9}, "agreement": "They agree on its sign, and span 0.52 eV (6% of ωB97M-V's).", "of_which_eV": {"spin–orbit": -0.03}}, "adiabatic_ionisation_energy": {"eV": {"ωB97M-V": 8.17, "PBE0-D3(BJ)": 7.94, "r²SCAN-D4": 7.77, "B2GP-PLYP-D3(BJ)": 7.79}, "agreement": "They agree on its sign, and span 0.40 eV (5% of ωB97M-V's).", "of_which_eV": {"zero-point": 0.02, "spin–orbit": 0.0}}, "the_ion's_relaxation_from_the_neutral's_structure_in_ωB97M-V_eV": -0.23, "the_orbital_that_is_emptied_in_ωB97M-V": {"percent_on": {"Mo 4d": 64, "Cl 3p": 33}, "rms_radius_Å": 1.7, "without_that_electron_it_is_a": "doublet"}}, "attachment": {"vertical_electron_affinity": {"eV": {"ωB97M-V": 1.94, "PBE0-D3(BJ)": 1.78, "r²SCAN-D4": 1.61, "B2GP-PLYP-D3(BJ)": 1.71}, "agreement": "They agree on its sign, and span 0.33 eV (17% of ωB97M-V's).", "of_which_eV": {"spin–orbit": 0.02}}, "adiabatic_electron_affinity": {"eV": {"ωB97M-V": 2.83, "PBE0-D3(BJ)": 2.59, "r²SCAN-D4": 2.49, "B2GP-PLYP-D3(BJ)": 2.56}, "agreement": "They agree on its sign, and span 0.34 eV (12% of ωB97M-V's).", "of_which_eV": {"zero-point": 0.03, "spin–orbit": 0.0}}, "anion's_vertical_detachment_energy": {"eV": {"ωB97M-V": 3.36, "PBE0-D3(BJ)": 3.13, "r²SCAN-D4": 2.91, "B2GP-PLYP-D3(BJ)": 3.1}, "agreement": "They agree on its sign, and span 0.45 eV (13% of ωB97M-V's).", "of_which_eV": {"spin–orbit": -0.01}}, "the_ion's_relaxation_from_the_neutral's_structure_in_ωB97M-V_eV": -0.88, "the_extra_electron's_orbital_in_the_relaxed_anion_in_ωB97M-V": {"percent_on": {"Mo 4d": 70, "Cl 3p": 26}, "rms_radius_Å": 1.7, "without_that_electron_it_is_a": "triplet"}}, "breaking": {"a_threshold_is": "The least energy that an electron has to bring, for two parts at rest in their lowest forms. An ion can appear later than that, since no barrier or rate of breaking is calculated, and attachment happens only at the molecule's resonances, which aren't calculated either. A negative threshold means that the step gives out energy. To break a bond into neutrals or an ion pair, an electron usually has to excite the molecule first, which can take several eV more than the energy given. Only the breaks that are listed were calculated, and another, such as one within a ligand or the loss of H2 or HX, may need less.", "breaks": [{"parts": [{"species": "MoCl3(PMe3)", "name": "trichloro(trimethylphosphine)molybdenum", "spins": {"MoCl3(PMe3)": "quartet", "MoCl3(PMe3)⁺": "triplet", "MoCl3(PMe3)⁻": "quintet"}, "in_ωB97M-V_eV": {"adiabatic ionisation energy": 6.66, "adiabatic electron affinity": 2.25}}, {"species": "Cl", "name": "chlorine atom", "spins": {"Cl": "doublet", "Cl⁺": "triplet", "Cl⁻": "singlet"}, "in_ωB97M-V_eV": {"adiabatic ionisation energy": 12.99, "adiabatic electron affinity": 3.59}}], "thresholds": [{"bond dissociation energy at 0 K": "MoCl4(PMe3) → MoCl3(PMe3) + Cl", "eV": {"ωB97M-V": 3.29, "PBE0-D3(BJ)": 3.39, "r²SCAN-D4": 3.53, "B2GP-PLYP-D3(BJ)": 3.47}, "agreement": "They agree on its sign, and span 0.24 eV (7% of ωB97M-V's).", "of_which_eV": {"zero-point": -0.06, "spin–orbit": -0.04}}, {"dissociative ionisation": "e⁻ + MoCl4(PMe3) → MoCl3(PMe3)⁺ + Cl + 2 e⁻", "eV": {"ωB97M-V": 9.95, "PBE0-D3(BJ)": 9.87, "r²SCAN-D4": 9.88, "B2GP-PLYP-D3(BJ)": 9.88}, "agreement": "They agree on its sign, and span 0.08 eV (1% of ωB97M-V's).", "of_which_eV": {"zero-point": -0.03, "spin–orbit": -0.04}, "dissociation_energy_of_MoCl4(PMe3)⁺_into_these_in_ωB97M-V_eV": 1.78}, {"dissociative ionisation": "e⁻ + MoCl4(PMe3) → MoCl3(PMe3) + Cl⁺ + 2 e⁻", "eV": {"ωB97M-V": 16.28, "PBE0-D3(BJ)": 16.36, "r²SCAN-D4": 16.55, "B2GP-PLYP-D3(BJ)": 16.36}, "agreement": "They agree on its sign, and span 0.27 eV (2% of ωB97M-V's).", "of_which_eV": {"zero-point": -0.06, "spin–orbit": -0.01}, "dissociation_energy_of_MoCl4(PMe3)⁺_into_these_in_ωB97M-V_eV": 8.11}, {"dissociative attachment": "e⁻ + MoCl4(PMe3) → MoCl3(PMe3)⁻ + Cl", "eV": {"ωB97M-V": 1.04, "PBE0-D3(BJ)": 1.28, "r²SCAN-D4": 1.5, "B2GP-PLYP-D3(BJ)": 1.38}, "agreement": "They agree on its sign, and span 0.46 eV (44% of ωB97M-V's).", "of_which_eV": {"zero-point": -0.08, "spin–orbit": -0.03}, "dissociation_energy_of_MoCl4(PMe3)⁻_into_these_in_ωB97M-V_eV": 3.87}, {"dissociative attachment": "e⁻ + MoCl4(PMe3) → MoCl3(PMe3) + Cl⁻", "eV": {"ωB97M-V": -0.29, "PBE0-D3(BJ)": -0.13, "r²SCAN-D4": -0.05, "B2GP-PLYP-D3(BJ)": -0.04}, "agreement": "They leave its sign open, as one is within 0.05 eV of zero, and span 0.25 eV (86% of ωB97M-V's).", "of_which_eV": {"zero-point": -0.06, "spin–orbit": 0.0}, "dissociation_energy_of_MoCl4(PMe3)⁻_into_these_in_ωB97M-V_eV": 2.53}, {"ion pair": "e⁻ + MoCl4(PMe3) → MoCl3(PMe3)⁺ + Cl⁻ + e⁻", "eV": {"ωB97M-V": 6.37, "PBE0-D3(BJ)": 6.35, "r²SCAN-D4": 6.31, "B2GP-PLYP-D3(BJ)": 6.37}, "agreement": "They agree on its sign, and span 0.06 eV (1% of ωB97M-V's).", "of_which_eV": {"zero-point": -0.03, "spin–orbit": 0.0}}]}, {"parts": [{"species": "MoCl4", "name": "molybdenum tetrachloride", "spins": {"MoCl4": "triplet", "MoCl4⁺": "doublet", "MoCl4⁻": "quartet"}, "in_ωB97M-V_eV": {"adiabatic ionisation energy": 8.97, "adiabatic electron affinity": 2.92}}, {"species": "PMe3", "name": "trimethylphosphine", "spins": {"PMe3": "singlet", "PMe3⁺": "doublet"}, "in_ωB97M-V_eV": {"adiabatic ionisation energy": 7.79}, "notes": ["No form of PMe3⁻ was found that holds its electron and lies less than 1 eV above PMe3, in ωB97X-D3(BJ) and without zero-point energy."]}], "thresholds": [{"bond dissociation energy at 0 K": "MoCl4(PMe3) → MoCl4 + PMe3", "eV": {"ωB97M-V": 1.43, "PBE0-D3(BJ)": 1.53, "r²SCAN-D4": 1.39, "B2GP-PLYP-D3(BJ)": 1.6}, "agreement": "They agree on its sign, and span 0.21 eV (15% of ωB97M-V's).", "of_which_eV": {"zero-point": -0.08, "spin–orbit": 0.0}}, {"dissociative ionisation": "e⁻ + MoCl4(PMe3) → MoCl4⁺ + PMe3 + 2 e⁻", "eV": {"ωB97M-V": 10.41, "PBE0-D3(BJ)": 10.33, "r²SCAN-D4": 10.0, "B2GP-PLYP-D3(BJ)": 10.21}, "agreement": "They agree on its sign, and span 0.41 eV (4% of ωB97M-V's).", "of_which_eV": {"zero-point": -0.06, "spin–orbit": 0.0}, "dissociation_energy_of_MoCl4(PMe3)⁺_into_these_in_ωB97M-V_eV": 2.24}, {"dissociative ionisation": "e⁻ + MoCl4(PMe3) → MoCl4 + PMe3⁺ + 2 e⁻", "eV": {"ωB97M-V": 9.23, "PBE0-D3(BJ)": 9.1, "r²SCAN-D4": 8.9, "B2GP-PLYP-D3(BJ)": 9.28}, "agreement": "They agree on its sign, and span 0.38 eV (4% of ωB97M-V's).", "of_which_eV": {"zero-point": -0.09, "spin–orbit": 0.0}, "dissociation_energy_of_MoCl4(PMe3)⁺_into_these_in_ωB97M-V_eV": 1.06}, {"dissociative attachment": "e⁻ + MoCl4(PMe3) → MoCl4⁻ + PMe3", "eV": {"ωB97M-V": -1.49, "PBE0-D3(BJ)": -1.17, "r²SCAN-D4": -1.12, "B2GP-PLYP-D3(BJ)": -1.06}, "agreement": "They agree on its sign, and span 0.43 eV (29% of ωB97M-V's).", "of_which_eV": {"zero-point": -0.1, "spin–orbit": 0.0}, "dissociation_energy_of_MoCl4(PMe3)⁻_into_these_in_ωB97M-V_eV": 1.34}, {"ion pair": "e⁻ + MoCl4(PMe3) → MoCl4⁻ + PMe3⁺ + e⁻", "eV": {"ωB97M-V": 6.3, "PBE0-D3(BJ)": 6.41, "r²SCAN-D4": 6.4, "B2GP-PLYP-D3(BJ)": 6.62}, "agreement": "They agree on its sign, and span 0.32 eV (5% of ωB97M-V's).", "of_which_eV": {"zero-point": -0.12, "spin–orbit": 0.0}}]}], "notes": ["In ωB97M-V the lowest dissociative ionisation here is e⁻ + MoCl4(PMe3) → MoCl4 + PMe3⁺ + 2 e⁻, at 9.23 eV. It's the lowest in the other methods too.", "In ωB97M-V the lowest dissociative attachment here is e⁻ + MoCl4(PMe3) → MoCl4⁻ + PMe3, at -1.49 eV. It's the lowest in the other methods too."]}, "structures": [{"species": "MoCl4(PMe3)", "spin": "triplet", "⟨S²⟩_in_ωB97M-V": 2.01, "spins_relaxed": ["singlet", "triplet"], "electronic_energies_of_other_low_spins_over_this_one_eV": {"singlet": {"ωB97M-V": 0.33, "PBE0-D3(BJ)": 0.35, "r²SCAN-D4": 0.38, "B2GP-PLYP-D3(BJ)": 0.35, "note": "This is a mixture of spins (⟨S²⟩ is 1.00 in ωB97M-V), so the pure singlet's gap may differ much. It's probably about twice as large."}}, "in_ωB97X-D3(BJ)": {"parts": [{"part": "Mo", "count": 1, "Hirshfeld_charge_e": 0.52, "Hirshfeld_spin": 1.56}, {"part": "Cl", "count": 3, "distances_Å": {"Mo–Cl": 2.261}, "Hirshfeld_charge_e": -0.17, "Hirshfeld_spin": 0.09}, {"part": "Cl", "count": 1, "distances_Å": {"Mo–Cl": 2.311}, "Hirshfeld_charge_e": -0.28, "Hirshfeld_spin": 0.14}, {"part": "PMe3", "count": 1, "distances_Å": {"Mo–P": 2.503}, "Hirshfeld_charge_e": 0.28, "Hirshfeld_spin": 0.04}], "angles_degrees": {"Cl–Mo–Cl": [97, 118, 119], "Cl–Mo–P": [83, 180]}, "zero_point_energy_eV": 3.305, "atoms_Å": "Mo 0.000 0.000 0.000; Cl -1.059 1.638 -1.144; Cl 2.243 0.138 0.256; Cl -0.002 -1.581 -1.685; Cl -1.185 -1.195 1.511; C 0.789 1.140 3.355; P 0.003 1.711 1.827; C 0.874 3.238 1.395; C -1.654 2.245 2.325; H 0.764 1.924 4.126; H 1.831 0.866 3.141; H 0.259 0.248 3.719; H 1.919 2.998 1.151; H 0.400 3.684 0.510; H 0.846 3.954 2.230; H -1.600 2.992 3.130; H -2.168 2.677 1.455; H -2.224 1.371 2.670"}}, {"species": "MoCl4(PMe3)⁺", "spin": "doublet", "⟨S²⟩_in_ωB97M-V": 0.76, "spins_relaxed": ["doublet", "quartet"], "starts_relaxed": {"by the learned potential": 44, "by DFT": 6}, "in_ωB97X-D3(BJ)": {"parts": [{"part": "Mo", "count": 1, "Hirshfeld_charge_e": 0.63, "Hirshfeld_spin": 0.8}, {"part": "Cl", "count": 2, "distances_Å": {"Mo–Cl": 2.245}, "Hirshfeld_charge_e": -0.07, "Hirshfeld_spin": 0.06}, {"part": "Cl", "count": 1, "distances_Å": {"Mo–Cl": 2.153}, "Hirshfeld_charge_e": 0.03, "Hirshfeld_spin": 0.0}, {"part": "Cl", "count": 1, "distances_Å": {"Mo–Cl": 2.226}, "Hirshfeld_charge_e": -0.08, "Hirshfeld_spin": 0.08}, {"part": "PMe3", "count": 1, "distances_Å": {"Mo–P": 2.503}, "Hirshfeld_charge_e": 0.57, "Hirshfeld_spin": -0.01}], "angles_degrees": {"Cl–Mo–Cl": [88, 112, 113, 134], "Cl–Mo–P": [78, 79, 104, 143]}, "zero_point_energy_eV": 3.325, "atoms_Å": "Mo 0.000 0.000 0.000; Cl -0.393 1.619 -1.504; Cl 1.204 0.710 1.638; Cl 1.194 -1.042 -1.563; Cl -0.953 -1.978 0.463; C -2.462 2.482 0.827; P -2.324 0.696 0.612; C -3.504 0.185 -0.643; C -2.840 0.002 2.196; H -1.709 2.831 1.549; H -2.319 3.006 -0.125; H -3.465 2.704 1.223; H -3.249 0.649 -1.605; H -4.511 0.509 -0.338; H -3.490 -0.909 -0.745; H -3.811 0.445 2.466; H -2.938 -1.088 2.135; H -2.104 0.258 2.972"}}, {"species": "MoCl4(PMe3)⁻", "spin": "quartet", "⟨S²⟩_in_ωB97M-V": 3.77, "spins_relaxed": ["doublet", "quartet"], "electronic_energies_of_other_low_spins_over_this_one_eV": {"doublet": {"ωB97M-V": 0.53, "PBE0-D3(BJ)": 0.52, "r²SCAN-D4": 0.5, "B2GP-PLYP-D3(BJ)": 0.54, "note": "This is a mixture of spins (⟨S²⟩ is 1.48 in ωB97M-V), so the pure doublet's gap may differ much."}}, "starts_relaxed": {"by the learned potential": 44, "by DFT": 6}, "in_ωB97X-D3(BJ)": {"parts": [{"part": "Mo", "count": 1, "Hirshfeld_charge_e": 0.38, "Hirshfeld_spin": 2.42}, {"part": "Cl", "count": 1, "distances_Å": {"Mo–Cl": 2.414}, "Hirshfeld_charge_e": -0.38, "Hirshfeld_spin": 0.12}, {"part": "Cl", "count": 3, "distances_Å": {"Mo–Cl": 2.401}, "Hirshfeld_charge_e": -0.39, "Hirshfeld_spin": 0.12}, {"part": "PMe3", "count": 1, "distances_Å": {"Mo–P": 2.379}, "Hirshfeld_charge_e": 0.17, "Hirshfeld_spin": 0.12}], "angles_degrees": {"Cl–Mo–Cl": [90, 174, 177], "Cl–Mo–P": [86, 93, 94, 97]}, "zero_point_energy_eV": 3.278, "atoms_Å": "Mo 0.000 0.000 0.000; Cl 0.056 1.721 -1.692; Cl -0.220 1.681 1.701; Cl -0.197 -1.705 1.673; Cl -0.042 -1.688 -1.708; C 3.177 -1.065 1.101; P 2.376 0.111 -0.022; C 3.028 1.734 0.450; C 3.107 -0.220 -1.645; H 4.274 -0.980 1.055; H 2.816 -0.873 2.120; H 2.856 -2.079 0.823; H 4.127 1.755 0.382; H 2.583 2.480 -0.223; H 2.695 1.961 1.471; H 2.666 0.488 -2.361; H 2.824 -1.234 -1.955; H 4.203 -0.111 -1.614"}}], "notes_on_the_results": {"doubts": ["ωB97M-V lies 0.33 eV outside the other functionals' range for e⁻ + MoCl4(PMe3) → MoCl4⁻ + PMe3, so the main value is unsure. In smaller compounds of transition metals where it did so, CCSD(T) usually lay towards the others.", "The doublet of MoCl3(PMe3) lies too close to its quartet to be sure of its spin."]}, "run_times": ["ωB97X-D3(BJ) relaxations of a neutral species, with its vibrations, and its single points in four functionals and with spin–orbit coupling, and its ions at that structure, its Hartree–Fock orbitals and its dipole in small fields, in PySCF (18 atoms): 3,352 s on 16 vCPUs (AMD EPYC).", "search over the ions' shapes, conformers and spins, with the learned potential OrbMol-v2, 4 runs (5 to 18 atoms): 22 to 123 s each on 4 vCPUs (AMD EPYC).", "ωB97X-D3(BJ) relaxations of a cation, with its vibrations, and its single points in four functionals and with spin–orbit coupling, in PySCF (18 atoms): 2,161 s on 16 vCPUs (AMD EPYC).", "ωB97X-D3(BJ) relaxations of an anion, with its vibrations, and its single points in four functionals and with spin–orbit coupling, in PySCF (18 atoms): 4,602 s on 16 vCPUs (Intel Xeon).", "search over shapes, conformers and spins, with the learned potential OrbMol-v2 (17 atoms): 67 s on 4 vCPUs (AMD EPYC).", "ωB97X-D3(BJ) relaxations of a neutral species, with its vibrations, and its single points in four functionals and with spin–orbit coupling, and its ions at that structure, its Hartree–Fock orbitals and its dipole in small fields, in PySCF, 2 runs (5 to 17 atoms): 1,168 to 4,544 s each on 8 vCPUs (AMD EPYC).", "ωB97X-D3(BJ) relaxations of a cation, with its vibrations, and its single points in four functionals and with spin–orbit coupling, in PySCF, 2 runs (5 to 17 atoms): 556 to 2,892 s each on 8 vCPUs (AMD EPYC, Intel Xeon).", "ωB97X-D3(BJ) relaxations of an anion, with its vibrations, and its single points in four functionals and with spin–orbit coupling, in PySCF, 2 runs (5 to 17 atoms): 1,162 to 4,222 s each on 8 vCPUs (AMD EPYC).", "ωB97X-D3(BJ) relaxations of a neutral species, with its vibrations, and its single points in four functionals and with spin–orbit coupling, and its ions at that structure, its Hartree–Fock orbitals and its dipole in small fields, in PySCF, 2 runs (1 to 13 atoms): 20 to 248 s each on 4 vCPUs (AMD EPYC).", "ωB97X-D3(BJ) relaxations of a cation, with its vibrations, and its single points in four functionals and with spin–orbit coupling, in PySCF, 2 runs (1 to 13 atoms): 14 to 298 s each on 4 vCPUs (AMD EPYC).", "ωB97X-D3(BJ) relaxations of an anion, with its vibrations, and its single points in four functionals and with spin–orbit coupling, in PySCF (1 atoms): 13 s on 4 vCPUs (AMD EPYC).", "ωB97X-D3(BJ) relaxations of an anion, in PySCF (13 atoms): 48 s on 4 vCPUs (AMD EPYC)."]}